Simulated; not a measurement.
{"formula": "Hg3AsS4Br", "space_group": "P6_3mc", "property": "the band gap in LAK, TASK, mTASK or HLE17, semilocal stand-ins for a hybrid", "method": {"name": "a meta-GGA made for gaps, starting from the crystal as relaxed in r²SCAN", "program": "VASP 6.6.1", "settings": {"functional": "HLE17"}, "run_in": "HLE17", "in_general": "Each meta-GGA is self-consistent on the ground state's structure and magnetic order, without spin–orbit coupling. Against measured gaps, our mean signed errors for s–p semiconductors and for insulators over 4.5 eV were: TASK +0.1 and −0.5 eV, mTASK +0.4 and +0.5, LAK −0.2 and −2.4, HLE17 −0.3 and −1.7, and r²SCAN −0.6 and −2.5. All were low for oxides with empty d shells, and TASK averaged −0.7 in oxides and fluorides. VASP gives the levels, and our own scripts find the band edges. Any check in GPAW calls Libxc through a wrapper of our own for LAK and HLE17, and makes some of its PAW files afresh.", "caveats": ["HLE17's authors scaled its exchange and correlation empirically, partly to match semiconductors' measured band gaps, and this crystal may have been among those used."]}, "values": {"band_gap_in_HLE17_in_eV": 2.04, "excess_of_the_least_direct_gap_over_the_band_gap_in_HLE17_in_eV": 0.18}, "structure": {"cell": {"a": 7.505, "c": 9.626}, "sites": [["Hg", "6c", 0.496, 0.504, 0], ["As", "2a", 0, 0, 0.0128], ["S", "2b", "1/3", "2/3", 0.1328], ["S", "6c", 0.1492, 0.8508, 0.3874], ["Br", "2b", "1/3", "2/3", 0.7174]], "relaxed_in": "r²SCAN", "starting_structure": "a measured one from the Crystallography Open Database"}, "notes_on_the_results": {"notes": ["Band gap in HLE17, by VASP, on the structure that r²SCAN gave: 2.04 eV, indirect, from a point near k = (0.28, 0.17, 0) to Γ. The least direct gap is 2.22 eV, at Γ. Here k is in the reciprocal axes of the conventional cell.", "Band gap in r²SCAN itself, by our DFT code in the ground state: 1.80 eV, indirect, from a point near k = (0.28, 0.17, 0) to a point near k = (0, 0, 0.13)."]}, "run_times": {"this_calculation": ["VASP, HLE17 ground state and band-edge search (18 atoms, 3×3×3 k-mesh): 14 min on 16 vCPUs (AMD EPYC)."]}}